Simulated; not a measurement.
{"formula": "Ba2CaBi2", "space_group": "Cmc2_1", "property": "point defect", "of": {"defect": "Bi vacancy", "site": ["Bi", "4a", 0, 0.1762, 0.7428]}, "method": {"name": "DD-RSH-CAM supercell at one k-point, with the atoms held where r²SCAN+rVV10 left them after a search in PBEsol, and corrected for its size", "program": "VASP 6.6.1, with our DFT code for the band gap and the permittivities, and pydefect 0.10.1 for the correction", "known_error": "Seven anion vacancies' levels were 0.2 eV from measured ones on average."}, "notes": ["Charges from +3 to −1 were calculated, in a supercell of 50 atoms whose images lie 13.2 Å apart. There, at one mean-value k-point, away from Γ, VASP relaxed 14 defect structures with PBEsol, and then, with r²SCAN+rVV10, the best at each charge that the defect held. A relaxation stops, often at its first step in the second functional, once it is predicted to gain under 4 meV more in the first or 8 meV in the second, and that gain is counted. One that runs out of steps may have up to 50 meV left. The size correction (after Kumagai and Oba) uses a static permittivity of 14.4 to 15.3 by axis. Of two sites it is on the one that is lowest at a charge of +3, by 0.17 eV in PBEsol. Its other charges were started only there, and on another site its levels may differ.", "VASP then ran DD-RSH-CAM on four of the defect's structures and on the perfect cell, with the atoms held. Those are the states that were stable in r²SCAN or might become so, and the hybrid hasn't tested any other charge. The valence-band top is the perfect cell's highest level, moved by r²SCAN's step from its k-point to the true top, and the gap of 1.5 eV is DD-RSH-CAM's by our DFT code. These values leave out spin–orbit coupling, which narrows the ground state's gap by 0.37 eV. DD-RSH-CAM's share of exact exchange falls from 100% at short range to 12% at long range, which is the inverse of the crystal's electronic permittivity, and is half way between at 0.4 Å.", "The remaining notes are on the crystal's structure and ground state.", "Without spin–orbit coupling, the gap in r²SCAN+rVV10 of a compound of Pb, Bi or Po can be far wider than the real one, as it is in PbTe and Bi₂Te₃.", "With spin–orbit coupling a gap in r²SCAN+rVV10 is usually too narrow, so it needn't be nearer the real one than the gap without."], "values": {"host_band_gap_eV": 1.47, "stable_charges": [2, 1, 0], "transition_levels": [{"charges": "+2/+1", "above_valence_band_eV": 0.58, "below_conduction_band_eV": 0.89}, {"charges": "+1/0", "above_valence_band_eV": 1.41, "below_conduction_band_eV": 0.06}]}, "structure": {"cell": {"a": 5.169, "b": 19.292, "c": 8.694}, "sites": [["Ba", "4a", 0, 0.0361, 0], ["Ba", "4a", 0, 0.2018, 0.3338], ["Ca", "4a", 0, 0.404, 0.1521], ["Bi", "4a", 0, 0.1762, 0.7428], ["Bi", "4a", 0, 0.438, 0.7903]], "relaxed_in": "r²SCAN+rVV10", "starting_structure": "a calculated one from the Alexandria database"}, "ground_state": {"method": "r²SCAN+rVV10", "program": "our DFT code", "energy_above_hull_meV_per_atom": 1, "magnetic_order": "none"}, "notes_on_the_results": {"notes": ["As the Fermi level rises through the gap, the defect's charge goes from +2 to +1, then 0. (+2/+1) lies 0.58 eV above the valence-band top and 0.89 eV below the conduction-band bottom. (+1/0) lies 1.41 eV above the valence-band top and 0.06 eV below the conduction-band bottom. No negative state was found to be stable in the gap.", "Counting from the valence-band top, the study from r²SCAN+rVV10's energies, in HSE06's gap of 1.4 eV, has (+2/+1) at 0.52 eV; (+1/0) at 1.17 eV. That puts (+2/+1) 0.84 eV and (+1/0) 0.19 eV below HSE06's conduction-band bottom.", "At a charge of +2, with one unpaired electron and 60% of the atoms' spin on one Ba, four Bi and two Ca, its 2 nearest Ca (at first 3.11 Å away) move about 0.05 Å inwards, and its 4 nearest Ba (at first 3.51 to 3.59 Å away) move by 0.1 to 0.8 Å outwards. At a charge of +1, its 2 nearest Ca (at first 3.11 Å away) move about 0.2 Å inwards, and its 4 nearest Ba (at first 3.51 to 3.59 Å away) move by up to 0.5 Å outwards. At a charge of 0, with one unpaired electron and 52% of the atoms' spin on two Ba and one Ca, its 2 nearest Ca (at first 3.11 Å away) move about 0.25 Å inwards, and its 4 nearest Ba (at first 3.51 to 3.59 Å away) move by up to 0.2 Å outwards and 0.1 Å inwards."]}, "run_times": {"this_property": ["Our DFT code, r²SCAN DFPT permittivity and Born charges with their ground state (10 atoms, 48 k-points, 324-point k-mesh for the density and further k-points of its own for the field's response): 1.9 min on 16 vCPUs (AMD EPYC).", "Our DFT code, RPA@r²SCAN dielectric matrix at one q-point with its ground state (10 atoms, 3 k-points, 1,808 empty bands, 150 eV screening cutoff): 2.0 min on 16 vCPUs (Intel Xeon).", "Our DFT code, DD-RSH-CAM single point (10 atoms, 48 k-points): 3.6 min on 32 vCPUs (Intel Xeon).", "Our DFT code, DD-RSH-CAM's screened stand-in single point with band energies (10 atoms, 48 k-points, bands at 1 k-point): 2.0 min on 32 vCPUs (Intel Xeon).", "Our DFT code, r²SCAN single point, 2 runs (10 atoms): 14 s (24 k-points) and 33 s (120 k-points) on 4 vCPUs (AMD EPYC).", "Our DFT code, r²SCAN single point with band energies, 2 runs (10 atoms, 24 k-points): 16 s (bands at 8 k-points) and 36 s (bands at 49 k-points) on 4 vCPUs (AMD EPYC).", "Our DFT code, HSE06 single point with band energies (10 atoms, 48 k-points, bands at 1 k-point): 1.8 min on 32 vCPUs (AMD EPYC).", "Our DFT code, r²SCAN single point with band energies (10 atoms, 48 k-points, bands at 4 k-points): 19 s on 4 vCPUs (AMD EPYC).", "Our DFT code, r²SCAN DFPT Γ-point phonons, permittivity and Born charges with their ground state (10 atoms, 48 k-points, 324-point k-mesh for the density and further k-points of its own for the field's response): 2.6 min on 16 vCPUs (AMD EPYC).", "pydefect, finite-size charge corrections, 18 runs: 2 to 3 s each on 4 vCPUs (AMD EPYC), summing to 38 s.", "Its runs, timed or not, include those on the perfect crystal, and the semilocal search for the defect's structures."]}}